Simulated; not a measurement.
{"formula": "CsZnScSe3", "space_group": "Cmcm", "property": "orbital make-up of the electronic states", "method": {"name": "r²SCAN+rVV10, with Löwdin's projections of the states", "program": "our DFT code", "known_error": "In our tests on 61 crystals, our DFT code and VASP agreed within 0.05 eV on a centre and 1 point on a share nine times in ten, but another choice of orbitals often changes a share by 10 to 60% of itself, and typically moves a centre by 0.1 eV, or by 0.3 for an early metal's d and 0.7 for a metal's p."}, "notes": ["Our DFT code projects the states on free atoms' orbitals, made orthogonal by Löwdin's method, and our own script averages over energy, so counts and shares are approximate.", "A shell's centre is the mean energy of the middle 80% of its filled states, over all its element's atoms, and its marks are the means around their 10% and 90% points. Its count includes its share of the bonds, so a formally empty shell has one too.", "In our tests against measurement (in arXiv:1505.05245 and arXiv:2007.11150), r²SCAN put the d states of Zn and Cd 1.6 to 3.2 eV too high.", "Energies are from the valence-band top, and states are counted down to −17 eV. A shell may have gaps between its marks, so its centre is a mean and needn't be a level. Weight in a distant band can pull a mark far out, and the centre too.", "The shares of the highest filled and the lowest empty state are means over any states that are degenerate with them. Those within 0.3 eV can differ, since a flatter band nearby can outweigh that state.", "The rest of the states lies in shells that aren't named, such as most elements' outer s, or in no orbital, as between the atoms. Most metals' empty p shells aren't projected on, so their neighbours' counts and shares take in part of that weight.", "The empty d shell of Cs isn't projected on, so the other atoms' shares take in part of that weight.", "The d shell of Sc is wide enough to take in part of the neighbours' states, so its weight in the filled states can be too high.", "These states are calculated without spin–orbit coupling, which would split Cs 5p and Se 4p.", "The remaining notes are on the crystal's structure and ground state.", "The gap in r²SCAN+rVV10 is typically 20 to 30% too narrow, by our tests."], "values": {"filled_shells": {"Cs 5p": {"electrons_per_atom": 6.0, "centre_eV": -8.21, "lower_mark_eV": -8.6, "upper_mark_eV": -7.8}, "Zn 3d": {"electrons_per_atom": 10.0, "centre_eV": -6.6, "lower_mark_eV": -6.7, "upper_mark_eV": -6.3}, "Sc 3d": {"electrons_per_atom": 1.6, "centre_eV": null, "lower_mark_eV": null, "upper_mark_eV": -1.2}, "Se 4p": {"electrons_per_atom": 5.0, "centre_eV": -2.08, "lower_mark_eV": -4.3, "upper_mark_eV": -0.7}}, "shares_within_0.3_eV_of_the_valence_band_top_percent": {"Se 4p": 94, "Sc 3d": 2, "Zn 3d": 2, "the rest": 2}, "shares_within_0.3_eV_of_the_conduction_band_bottom_percent": {"Sc 3d": 87, "Se 4p": 6, "the rest": 8}, "shares_of_the_highest_filled_state_percent": {"Se 4p": 97, "Zn 3d": 2, "the rest": 1}, "shares_of_the_lowest_empty_state_percent": {"Sc 3d": 81, "Se 4p": 5, "the rest": 15}}, "structure": {"cell": {"a": 3.979, "b": 15.824, "c": 10.48}, "sites": [["Cs", "4c", 0, 0.2564, 0.25], ["Zn", "4c", 0, 0.5391, 0.25], ["Sc", "4a", 0, 0, 0], ["Se", "4c", 0, 0.9452, 0.25], ["Se", "8f", 0, 0.3859, 0.5497]], "relaxed_in": "r²SCAN+rVV10", "starting_structure": "a calculated one, made by putting other elements into a structure from the Materials Project or the Crystallography Open Database and relaxing it with the learned potential PET-OMat"}, "ground_state": {"method": "r²SCAN+rVV10", "program": "our DFT code", "energy_above_hull_meV_per_atom": 0, "magnetic_order": "none"}, "notes_on_the_results": {"notes": ["Part of Sc 3d lies far down, among the s bands, which pull its lower mark down to −8.5 eV, and can pull its centre too, which comes out at −2.39 eV, so neither is given as a value.", "The highest energy at which Cs 5p holds most of the states is −7.74 eV, and the next band begins 0.95 eV above that."]}, "run_times": {"this_property": ["Our DFT code, r²SCAN+rVV10 single point with density of states (12 atoms, 147 k-points, 1,176-point k-mesh for the density of states): 73 s on 16 vCPUs (Intel Xeon)."]}}